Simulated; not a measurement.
{"material": "Fm-3m BaF₂(111) on P-6m2 WC(10-11)", "what": "A dielectric film's permittivity, and the inverse capacitance of its ideal interface, calculated in r²SCAN+rVV10", "check_against_measurements": "The interface capacitance from this method failed its check against measurements, so it is only an ideal, abrupt interface's and shouldn't be taken for a real device's. On six measured capacitors it did worse than guessing, being about 60 m²/F too low for two of amorphous Al₂O₃, for which sapphire stood in, and from 7 too low to 9 too high for the others. The permittivities were far better than guessing, but also missed the bars that were set beforehand: the static one through a few crystals with soft modes, and the electronic one narrowly.", "cell": {"method": "Both lattices are from r²SCAN+rVV10 in VASP, and the electrode is strained to fit the film. This is the pair's smallest fit, whose faces needn't be those that would grow. The learned potential PET-MAD, with D3's dispersion, relaxed 32 placings and chose the endings and how the two lie. r²SCAN+rVV10 in our DFT code then relaxed the stack to 0.01 eV/Å, within any symmetry that it nearly had, and with the electrode's last 3 Å held where that potential left it. The DFT runs have no spin. It wasn't searched for unstable modes, and nothing tests whether the two would react.", "film": {"bulk_lattice_lengths_A": [6.155, 6.155, 6.155], "atoms": 72, "thickness_between_outer_atoms_A": 19.8, "plane_at_the_interface_before_relaxing": "4 F"}, "electrode": {"bulk_lattice_lengths_A": [2.905, 2.905, 2.833], "atoms": 72, "thickness_between_outer_atoms_A": 9.7, "plane_at_the_interface_before_relaxing": "6 C and 6 W", "strain_in_the_plane": "−0.1% and −0.5%"}, "shortest_distance_across": "2.23 Å, from the electrode's W to the film's F"}, "definitions": "The permittivity is along the film's normal. For a film of thickness t, 1/C per area is t/(ε ε₀) plus this one interface's inverse capacitance, and a capacitor's other interface adds its own. t counts from where the film would begin if all its atoms had the density of its middle, and each Å by which that plane is moved into the film adds 11.29/ε m²/F. A negative value only means that the film acts thinner than t. The added oxide thickness is the same quantity in Å of SiO₂. The electrode's imperfect screening is included. A small part of that, the Fermi level's rise within its bands, was worked out from its levels outside the program. Here t counts from 1.19 Å above the electrode's highest atom. Our DFT code's own output counts t from the input's dielectric_boundary, midway between the two sides, and lacks that small part, so it prints another value.", "with_relaxed_ions": {"method": "r²SCAN+rVV10, on 4×3 k-points with 0.15 eV of Gaussian smearing. A charged sheet over the film draws in 3×10¹² electrons per cm², and the values come from a straight line through the potential's change in the film. The ions relax in its field, at 0 K, with the film free along its normal and in shear but clamped in its plane. Constant forces cancel those that the first relaxation left.", "program": "Our DFT code (PAW, 500 eV)", "known_error": "The permittivity was a median of 4% from measurements at room temperature, on 39 crystals, but four of the five measured above 30 came out 18 to 110% too high. The inverse capacitance failed its check, and in trials on about 40 stacks a thicker film, a tighter relaxation or an electrode's finer k-mesh moved it by up to 0.8 m²/F, but for one that then fell into another structure.", "errors_from_the_lines_bend_and_any_leak_alone": {"permittivity": 0.01, "inverse_capacitance_m2_per_F": 0.03}, "static_permittivity": 7.4, "inverse_interface_capacitance_m2_per_F": -0.6, "added_oxide_thickness_A": -0.2}, "with_frozen_ions": {"method": "r²SCAN+rVV10, on 4×3 k-points with 0.15 eV of Gaussian smearing. A charged sheet over the film draws in 3×10¹² electrons per cm², and the values come from a straight line through the potential's change in the film. The ions are frozen.", "program": "Our DFT code (PAW, 500 eV)", "known_error": "The permittivity was 5% too high on average, against 36 measured crystals. This inverse capacitance wasn't compared with measurements. A k-mesh twice as fine moved it by up to 0.3 m²/F on ten electrodes. VASP repeated it within 0.5 on five of the six stacks that had a value in both codes.", "errors_from_the_lines_bend_and_any_leak_alone": {"permittivity": 0.005, "inverse_capacitance_m2_per_F": 0.1}, "electronic_permittivity": 2.3, "inverse_interface_capacitance_m2_per_F": -2.5, "added_oxide_thickness_A": -0.9}, "bulk_crystal": {"method": "The dielectric response of the film's bulk crystal in r²SCAN+rVV10, along the film's normal, at 0 K and in a fixed cell", "program": "our DFT code", "known_error": "Against measurements, the electronic value was 5% too high on average (41 crystals). The static one was a median of 5% off (43), but up to 60% too high where a mode is soft, and over three times too high in rutile.", "pressure_at_this_lattice_GPa": 0.2, "static_permittivity": 7.33, "electronic_permittivity": 2.3}, "structure": {"about": "As relaxed above. The first 72 atoms are the film's.", "cell_in_the_plane_A": [[0.0, 7.539], [-8.705, 0.0]], "symbols": "F Ba F F Ba F F Ba F F Ba F F Ba F F Ba F F Ba F F Ba F F Ba F F Ba F F Ba F F Ba F F Ba F F Ba F F Ba F F Ba F F Ba F F Ba F F Ba F F Ba F F Ba F F Ba F F Ba F F Ba F C W C W C W C W C W C W C W C W C W C W C W C W C W C W C W C W C W C W C W C W C W C W C W C W C W C W C W C W C W C W C W C W C W C W C W C W", "positions_A": "-4.35 7.61 37.24; -2.17 1.33 36.44; -4.35 2.59 35.53; -2.17 1.33 33.80; -4.35 2.59 32.89; -4.35 0.07 32.00; -4.35 2.59 30.22; -4.35 0.07 29.32; -2.17 1.33 28.43; -4.35 0.07 26.66; -2.17 1.33 25.76; -4.35 2.58 24.87; -2.17 1.32 23.10; -4.35 2.58 22.21; -4.36 0.07 21.31; -4.43 2.56 19.53; -4.32 7.58 18.62; -2.17 1.37 17.89; -6.52 3.84 37.24; -4.35 5.10 36.44; -6.52 6.36 35.53; -4.35 5.10 33.80; -6.52 6.36 32.89; -6.52 3.84 32.00; -6.52 6.35 30.22; -6.52 3.84 29.32; -4.35 5.10 28.43; -6.52 3.84 26.65; -4.35 5.10 25.76; -6.52 6.35 24.86; -4.35 5.09 23.09; -6.52 6.35 22.19; -6.52 3.84 21.30; -6.52 6.32 19.48; -6.52 3.81 18.64; -4.23 5.12 17.77; -8.70 7.61 37.24; -6.52 1.33 36.44; 0.00 2.59 35.53; -6.52 1.33 33.80; 0.00 2.59 32.89; 0.00 0.07 32.00; -8.70 2.59 30.22; 0.00 0.07 29.32; -6.52 1.33 28.43; 0.00 0.07 26.66; -6.52 1.33 25.76; -8.70 2.58 24.87; -6.52 1.33 23.09; -8.70 2.58 22.21; -8.69 0.07 21.31; -8.62 2.56 19.53; -0.02 7.58 18.62; -6.52 1.32 17.46; -2.17 3.84 37.24; 0.00 5.10 36.44; -2.17 6.36 35.53; -8.70 5.10 33.80; -2.17 6.36 32.89; -2.17 3.84 32.00; -2.17 6.35 30.22; -2.17 3.84 29.32; -8.70 5.10 28.43; -2.17 3.84 26.65; 0.00 5.10 25.76; -2.17 6.35 24.88; 0.01 5.09 23.09; -2.17 6.35 22.21; -2.17 3.83 21.33; -2.17 6.36 19.57; -2.17 3.81 18.66; -0.11 5.12 17.77; -6.52 6.16 6.00; -6.52 0.85 6.29; -5.07 0.31 7.85; -6.52 6.24 8.14; -5.07 5.73 9.73; -5.07 0.37 10.04; -6.52 7.40 11.62; -5.07 5.79 11.92; -5.07 1.53 13.51; -6.52 7.47 13.80; -5.07 6.97 15.44; -3.60 5.32 15.65; -7.98 2.39 6.00; -7.98 4.62 6.29; -6.52 4.08 7.85; -7.98 2.47 8.14; -6.52 1.96 9.73; -6.52 4.14 10.04; -7.98 3.63 11.62; -6.52 2.02 11.92; -6.52 5.30 13.49; -7.99 3.68 13.81; -6.52 3.26 15.44; -5.08 1.61 15.59; -0.72 6.16 6.00; -0.72 0.85 6.29; -7.98 0.31 7.85; -0.72 6.24 8.14; -7.98 5.73 9.73; -7.98 0.37 10.04; -0.72 7.40 11.62; -7.98 5.79 11.92; -7.98 1.53 13.51; -0.73 7.44 13.83; -7.98 6.97 15.44; -6.52 5.40 15.52; -2.17 2.39 6.00; -2.17 4.62 6.29; -0.72 4.08 7.85; -2.17 2.47 8.14; -0.72 1.96 9.73; -0.72 4.13 10.04; -2.17 3.63 11.62; -0.73 2.02 11.92; -0.73 5.29 13.51; -2.17 3.66 13.82; -0.74 3.15 15.40; -7.97 1.61 15.59; -3.62 6.16 6.00; -3.62 0.85 6.29; -2.17 0.31 7.85; -3.62 6.24 8.14; -2.17 5.73 9.73; -2.17 0.36 10.04; -3.62 7.40 11.62; -2.17 5.79 11.92; -2.17 1.51 13.52; -3.62 7.44 13.83; -2.17 6.91 15.39; -0.75 5.32 15.65; -5.07 2.39 6.00; -5.07 4.62 6.29; -3.62 4.08 7.85; -5.07 2.47 8.14; -3.62 1.96 9.73; -3.62 4.13 10.04; -5.07 3.63 11.62; -3.62 2.02 11.92; -3.62 5.29 13.51; -5.06 3.68 13.81; -3.61 3.15 15.40; -2.17 1.53 15.67"}, "run_times": ["structure search with the learned potential PET-MAD and D3 (144 atoms): 197 s on 16 vCPUs (AMD EPYC).", "r²SCAN+rVV10 relaxation of the stack in our DFT code (144 atoms): 644 s on 16 vCPUs (AMD EPYC).", "r²SCAN+rVV10 gating of the stack with frozen ions in our DFT code (144 atoms): 711 s on 16 vCPUs (AMD EPYC).", "r²SCAN+rVV10 gating of the stack with relaxed ions in our DFT code (144 atoms): 1,370 s on 32 vCPUs (AMD EPYC).", "r²SCAN+rVV10 dielectric response of the bulk crystal in our DFT code (3 atoms): 16 s on 16 vCPUs (AMD EPYC)."]}